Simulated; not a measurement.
{"material": "amorphous Hf₀.₅Si₀.₅O₁.₇₁N₀.₁₉ on 4H-SiC", "family": "amorphous insulators on GaN and silicon carbide", "design": {"channel": "4H-SiC", "host": "Hf", "guest": "Si", "share": 0.5, "nitrogen": 0.1}, "what": "one periodic stack of amorphous Hf₀.₅Si₀.₅O₁.₇₁N₀.₁₉ and 4H-SiC(0001), with two interfaces", "formula": "Hf18C120H24N8O72Si138", "method": "Quenched from the melt with the learned potential PET-MAD, and partly relaxed in r²SCAN with the channel's inner planes held. The barriers use this stack's line-up, HSE06 edges for the channel, and dielectric-dependent PBE0 edges for the vibrating glass. The channel is two mirrored halves, whose backs are capped with hydrogen and face each other across a gap.", "check_against_measurements": {"summary": "Barriers for holes were compared with 18 photoemission values from three groups, mostly of simple oxides on GaN. A change of insulator within one group's values was 0.63 eV off, against 1.03 eV for predicting no change, but among the metal oxides alone it was hardly better than predicting no change. Barriers for electrons failed the same check (1.6 eV off, no better than no change), and oxynitrides, the interface's own dipole and the other properties are unchecked.", "properties": {"barrier for holes": {"bar": "missed, with an error in a change of 0.63 eV, where 0.5 was allowed and predicting no change gives 1.03", "least_change_taken_as_resolved": "0.65 eV"}}, "failed": {"barrier for electrons": "an error in a change of 1.63 eV, against a bar of 0.50 and 1.60 for predicting no change"}}, "known_limit": "Against 12 measured cases on GaN and SiC, ten of this method's conduction edges were within about 0.8 eV, as often high as low. MgO's was about 3 eV too low, and that of an oxide of Al and Ti 1.5 eV too high. So a change in the barrier for electrons between insulators was no better than predicting none.", "caveats": ["By our own rule, a cell is partly crystallised if its cations' strongest Bragg peak is over half a perfect crystal's. Glassy ones have 0.15 to 0.4 of it, and some lie between.", "The hybrid's gaps of these glasses can miss those of real films by about 2 eV either way. Silica's is 9.9 eV against a measured 8.9 (Afanas'ev and Stesmans, 2000), and MgO's barriers on GaN are 2.3 eV for holes and 0.1 for electrons, against a measured 1.2 and 2.8 (Supardan and colleagues, 2019)."], "against_photoemission": "This very pair wasn't compared. In the check's Al₂Hf₂O₇ on 4H-SiC, the insulator's conduction edge over the channel's valence edge is 0.24 eV below one group's measured value, and the barrier for holes is 1.01 eV above one group's measured value. In the check's HfO₂ on 4H-SiC, the insulator's conduction edge over the channel's valence edge is 0.23 eV above one group's measured value, and the barrier for holes is 0.57 eV above one group's measured value. In the check's SiO₂ on 4H-SiC, the insulator's conduction edge over the channel's valence edge is 0.13 eV above one group's measured value, and the barrier for holes is 0.88 eV above one group's measured value. Nitrogen moves the valence edge, and this design may miss by another amount.", "quench_ps": 13.8, "partly_crystallised": false, "strongest_bragg_peak_of_the_cations": 0.199, "barriers_ev": {"electrons": 1.204, "holes": 2.008}, "r2scan_gap_at_one_k_point_ev": 2.832, "largest_force_left_ev_angstrom": 0.073, "structure_from_learned_potential": {"lattice_angstrom": [[9.228, 5.328, 0.0], [-9.228, 5.328, 0.0], [0.0, 0.0, 45.061]], "sites_fractional": [["Si", 0.9968, 0.4955, 0.6071], ["Si", 0.1627, 0.8276, 0.6097], ["Si", 0.9994, 0.0034, 0.6071], ["Si", 0.1675, 0.3375, 0.6044], ["Si", 0.3338, 0.6642, 0.6058], ["Si", 0.3228, 0.1644, 0.6111], ["Si", 0.5034, 0.4965, 0.6097], ["Si", 0.669, 0.8311, 0.6052], ["Si", 0.5015, 0.9933, 0.609], ["Si", 0.6617, 0.3251, 0.6085], ["Si", 0.8319, 0.6603, 0.6101], ["Si", 0.8354, 0.168, 0.6089], ["C", 0.1651, 0.6637, 0.5941], ["C", 0.3329, 0.9983, 0.5978], ["C", 0.166, 0.167, 0.593], ["C", 0.3398, 0.5013, 0.5933], ["C", 0.5004, 0.8321, 0.5926], ["C", 0.4948, 0.3262, 0.5955], ["C", 0.6687, 0.663, 0.5945], ["C", 0.833, 0.0011, 0.5938], ["C", 0.6649, 0.1611, 0.5951], ["C", 0.8287, 0.4946, 0.5944], ["C", 0.9976, 0.8311, 0.5956], ["C", 0.9964, 0.3312, 0.5925], ["Si", 0.1661, 0.6662, 0.5522], ["Si", 0.3335, 0.0002, 0.5535], ["Si", 0.1672, 0.1666, 0.5518], ["Si", 0.3354, 0.5006, 0.5519], ["Si", 0.5, 0.8337, 0.5515], ["Si", 0.4983, 0.3317, 0.5531], ["Si", 0.6672, 0.6654, 0.5525], ["Si", 0.8336, 0.0008, 0.552], ["Si", 0.6662, 0.1655, 0.5526], ["Si", 0.8321, 0.4992, 0.5525], ["Si", 0.9991, 0.8324, 0.553], ["Si", 0.9986, 0.3327, 0.5516], ["C", 0.1667, 0.5, 0.5384], ["C", 0.3333, 0.8333, 0.5384], ["C", 0.1667, 1.0, 0.5384], ["C", 0.3333, 0.3333, 0.5384], ["C", 0.5, 0.6667, 0.5384], ["C", 0.5, 0.1667, 0.5384], ["C", 0.6667, 0.5, 0.5384], ["C", 0.8333, 0.8333, 0.5384], ["C", 0.6667, 1.0, 0.5384], ["C", 0.8333, 0.3333, 0.5384], ["C", 0.0, 0.6667, 0.5384], ["C", 0.0, 0.1667, 0.5384], ["Si", 0.1667, 0.5, 0.4964], ["Si", 0.3333, 0.8333, 0.4964], ["Si", 0.1667, 1.0, 0.4964], ["Si", 0.3333, 0.3333, 0.4964], ["Si", 0.5, 0.6667, 0.4964], ["Si", 0.5, 0.1667, 0.4964], ["Si", 0.6667, 0.5, 0.4964], ["Si", 0.8333, 0.8333, 0.4964], ["Si", 0.6667, 1.0, 0.4964], ["Si", 0.8333, 0.3333, 0.4964], ["Si", 0.0, 0.6667, 0.4964], ["Si", 0.0, 0.1667, 0.4964], ["C", 0.1667, 0.6667, 0.4824], ["C", 0.3333, 0.0, 0.4824], ["C", 0.1667, 0.1667, 0.4824], ["C", 0.3333, 0.5, 0.4824], ["C", 0.5, 0.8333, 0.4824], ["C", 0.5, 0.3333, 0.4824], ["C", 0.6667, 0.6667, 0.4824], ["C", 0.8333, 0.0, 0.4824], ["C", 0.6667, 0.1667, 0.4824], ["C", 0.8333, 0.5, 0.4824], ["C", 0.0, 0.8333, 0.4824], ["C", 0.0, 0.3333, 0.4824], ["Si", 0.1667, 0.6667, 0.4405], ["Si", 0.3333, 0.0, 0.4405], ["Si", 0.1667, 0.1667, 0.4405], ["Si", 0.3333, 0.5, 0.4405], ["Si", 0.5, 0.8333, 0.4405], ["Si", 0.5, 0.3333, 0.4405], ["Si", 0.6667, 0.6667, 0.4405], ["Si", 0.8333, 0.0, 0.4405], ["Si", 0.6667, 0.1667, 0.4405], ["Si", 0.8333, 0.5, 0.4405], ["Si", 0.0, 0.8333, 0.4405], ["Si", 0.0, 0.3333, 0.4405], ["C", 1.0, 0.5, 0.4267], ["C", 0.1667, 0.8333, 0.4267], ["C", 0.0, 0.0, 0.4267], ["C", 0.1667, 0.3333, 0.4267], ["C", 0.3333, 0.6667, 0.4267], ["C", 0.3333, 0.1667, 0.4267], ["C", 0.5, 0.5, 0.4267], ["C", 0.6667, 0.8333, 0.4267], ["C", 0.5, 1.0, 0.4267], ["C", 0.6667, 0.3333, 0.4267], ["C", 0.8333, 0.6667, 0.4267], ["C", 0.8333, 0.1667, 0.4267], ["Si", 1.0, 0.5, 0.3847], ["Si", 0.1667, 0.8333, 0.3847], ["Si", 0.0, 0.0, 0.3847], ["Si", 0.1667, 0.3333, 0.3847], ["Si", 0.3333, 0.6667, 0.3847], ["Si", 0.3333, 0.1667, 0.3847], ["Si", 0.5, 0.5, 0.3847], ["Si", 0.6667, 0.8333, 0.3847], ["Si", 0.5, 1.0, 0.3847], ["Si", 0.6667, 0.3333, 0.3847], ["Si", 0.8333, 0.6667, 0.3847], ["Si", 0.8333, 0.1667, 0.3847], ["C", 0.1667, 0.6667, 0.3707], ["C", 0.3333, 0.0, 0.3707], ["C", 0.1667, 0.1667, 0.3707], ["C", 0.3333, 0.5, 0.3707], ["C", 0.5, 0.8333, 0.3707], ["C", 0.5, 0.3333, 0.3707], ["C", 0.6667, 0.6667, 0.3707], ["C", 0.8333, 0.0, 0.3707], ["C", 0.6667, 0.1667, 0.3707], ["C", 0.8333, 0.5, 0.3707], ["C", 0.0, 0.8333, 0.3707], ["C", 0.0, 0.3333, 0.3707], ["H", 0.1667, 0.6667, 0.3469], ["H", 0.3333, 0.0, 0.3469], ["H", 0.1667, 0.1667, 0.3469], ["H", 0.3333, 0.5, 0.3469], ["H", 0.5, 0.8333, 0.3469], ["H", 0.5, 0.3333, 0.3469], ["H", 0.6667, 0.6667, 0.3469], ["H", 0.8333, 0.0, 0.3469], ["H", 0.6667, 0.1667, 0.3469], ["H", 0.8333, 0.5, 0.3469], ["H", 0.0, 0.8333, 0.3469], ["H", 0.0, 0.3333, 0.3469], ["Si", 0.0026, 0.5048, 0.0018], ["Si", 0.1662, 0.8378, 0.0008], ["Si", 0.0015, 0.0076, 0.0025], ["Si", 0.1713, 0.3368, 0.9972], ["Si", 0.3314, 0.6706, 0.0002], ["Si", 0.3313, 0.1727, 0.9973], ["Si", 0.5036, 0.5089, 1.0], ["Si", 0.6718, 0.839, 0.0003], ["Si", 0.5043, 0.0085, 0.9972], ["Si", 0.6697, 0.342, 0.0005], ["Si", 0.8366, 0.6725, 0.0002], ["Si", 0.8376, 0.176, 0.9998], ["C", 0.168, 0.6727, 0.0147], ["C", 0.3361, 0.0064, 0.0116], ["C", 0.1701, 0.1732, 0.0141], ["C", 0.334, 0.5049, 0.0135], ["C", 0.5016, 0.839, 0.012], ["C", 0.4996, 0.3375, 0.0126], ["C", 0.6704, 0.6723, 0.0143], ["C", 0.8336, 0.0071, 0.0144], ["C", 0.6679, 0.172, 0.0133], ["C", 0.8359, 0.5058, 0.0147], ["C", 0.0018, 0.8386, 0.0149], ["C", 0.0056, 0.3384, 0.0136], ["Si", 0.1669, 0.6675, 0.0563], ["Si", 0.3342, 0.0018, 0.055], ["Si", 0.168, 0.1686, 0.0557], ["Si", 0.3329, 0.5003, 0.0555], ["Si", 0.5003, 0.8346, 0.0552], ["Si", 0.4992, 0.3336, 0.0552], ["Si", 0.6673, 0.6675, 0.056], ["Si", 0.8331, 0.0014, 0.0561], ["Si", 0.6665, 0.1671, 0.0555], ["Si", 0.8336, 0.5009, 0.0562], ["Si", 0.0003, 0.8338, 0.0563], ["Si", 0.0015, 0.3338, 0.0556], ["C", 0.1667, 0.5, 0.0697], ["C", 0.3333, 0.8333, 0.0697], ["C", 0.1667, 1.0, 0.0697], ["C", 0.3333, 0.3333, 0.0697], ["C", 0.5, 0.6667, 0.0697], ["C", 0.5, 0.1667, 0.0697], ["C", 0.6667, 0.5, 0.0697], ["C", 0.8333, 0.8333, 0.0697], ["C", 0.6667, 1.0, 0.0697], ["C", 0.8333, 0.3333, 0.0697], ["C", 0.0, 0.6667, 0.0697], ["C", 0.0, 0.1667, 0.0697], ["Si", 0.1667, 0.5, 0.1118], ["Si", 0.3333, 0.8333, 0.1118], ["Si", 0.1667, 1.0, 0.1118], ["Si", 0.3333, 0.3333, 0.1118], ["Si", 0.5, 0.6667, 0.1118], ["Si", 0.5, 0.1667, 0.1118], ["Si", 0.6667, 0.5, 0.1118], ["Si", 0.8333, 0.8333, 0.1118], ["Si", 0.6667, 1.0, 0.1118], ["Si", 0.8333, 0.3333, 0.1118], ["Si", 0.0, 0.6667, 0.1118], ["Si", 0.0, 0.1667, 0.1118], ["C", 0.1667, 0.6667, 0.1258], ["C", 0.3333, 0.0, 0.1258], ["C", 0.1667, 0.1667, 0.1258], ["C", 0.3333, 0.5, 0.1258], ["C", 0.5, 0.8333, 0.1258], ["C", 0.5, 0.3333, 0.1258], ["C", 0.6667, 0.6667, 0.1258], ["C", 0.8333, 0.0, 0.1258], ["C", 0.6667, 0.1667, 0.1258], ["C", 0.8333, 0.5, 0.1258], ["C", 0.0, 0.8333, 0.1258], ["C", 0.0, 0.3333, 0.1258], ["Si", 0.1667, 0.6667, 0.1676], ["Si", 0.3333, 0.0, 0.1676], ["Si", 0.1667, 0.1667, 0.1676], ["Si", 0.3333, 0.5, 0.1676], ["Si", 0.5, 0.8333, 0.1676], ["Si", 0.5, 0.3333, 0.1676], ["Si", 0.6667, 0.6667, 0.1676], ["Si", 0.8333, 0.0, 0.1676], ["Si", 0.6667, 0.1667, 0.1676], ["Si", 0.8333, 0.5, 0.1676], ["Si", 0.0, 0.8333, 0.1676], ["Si", 0.0, 0.3333, 0.1676], ["C", 1.0, 0.5, 0.1815], ["C", 0.1667, 0.8333, 0.1815], ["C", 0.0, 0.0, 0.1815], ["C", 0.1667, 0.3333, 0.1815], ["C", 0.3333, 0.6667, 0.1815], ["C", 0.3333, 0.1667, 0.1815], ["C", 0.5, 0.5, 0.1815], ["C", 0.6667, 0.8333, 0.1815], ["C", 0.5, 1.0, 0.1815], ["C", 0.6667, 0.3333, 0.1815], ["C", 0.8333, 0.6667, 0.1815], ["C", 0.8333, 0.1667, 0.1815], ["Si", 1.0, 0.5, 0.2235], ["Si", 0.1667, 0.8333, 0.2235], ["Si", 0.0, 0.0, 0.2235], ["Si", 0.1667, 0.3333, 0.2235], ["Si", 0.3333, 0.6667, 0.2235], ["Si", 0.3333, 0.1667, 0.2235], ["Si", 0.5, 0.5, 0.2235], ["Si", 0.6667, 0.8333, 0.2235], ["Si", 0.5, 1.0, 0.2235], ["Si", 0.6667, 0.3333, 0.2235], ["Si", 0.8333, 0.6667, 0.2235], ["Si", 0.8333, 0.1667, 0.2235], ["C", 0.1667, 0.6667, 0.2375], ["C", 0.3333, 0.0, 0.2375], ["C", 0.1667, 0.1667, 0.2375], ["C", 0.3333, 0.5, 0.2375], ["C", 0.5, 0.8333, 0.2375], ["C", 0.5, 0.3333, 0.2375], ["C", 0.6667, 0.6667, 0.2375], ["C", 0.8333, 0.0, 0.2375], ["C", 0.6667, 0.1667, 0.2375], ["C", 0.8333, 0.5, 0.2375], ["C", 0.0, 0.8333, 0.2375], ["C", 0.0, 0.3333, 0.2375], ["H", 0.1667, 0.6667, 0.2613], ["H", 0.3333, 0.0, 0.2613], ["H", 0.1667, 0.1667, 0.2613], ["H", 0.3333, 0.5, 0.2613], ["H", 0.5, 0.8333, 0.2613], ["H", 0.5, 0.3333, 0.2613], ["H", 0.6667, 0.6667, 0.2613], ["H", 0.8333, 0.0, 0.2613], ["H", 0.6667, 0.1667, 0.2613], ["H", 0.8333, 0.5, 0.2613], ["H", 0.0, 0.8333, 0.2613], ["H", 0.0, 0.3333, 0.2613], ["O", 0.6903, 0.0075, 0.9201], ["O", 0.8298, 0.5031, 0.696], ["O", 0.9473, 0.8918, 0.8005], ["Si", 0.8401, 0.754, 0.8205], ["Hf", 0.4218, 0.7564, 0.8813], ["Si", 0.5528, 0.0353, 0.9248], ["N", 0.8569, 0.3595, 0.8643], ["O", 0.7056, 0.3979, 0.7656], ["Si", 0.6151, 0.7085, 0.7102], ["O", 0.9936, 0.4925, 0.6434], ["O", 0.2934, 0.8624, 0.8217], ["O", 0.2445, 0.025, 0.8558], ["Hf", 0.8213, 0.3726, 0.7346], ["Hf", 0.4396, 0.5279, 0.8214], ["N", 0.065, 0.7836, 0.9051], ["O", 0.3112, 0.6643, 0.9635], ["O", 0.3021, 0.4529, 0.787], ["Si", 0.3559, 0.1183, 0.7687], ["O", 0.5951, 0.8846, 0.8561], ["O", 0.3164, 0.172, 0.9604], ["O", 0.7996, 0.0388, 0.8169], ["O", 0.1201, 0.073, 0.9168], ["O", 0.8605, 0.268, 0.6994], ["N", 0.5504, 0.7188, 0.9113], ["Hf", 0.6419, 0.4462, 0.6762], ["O", 0.1669, 0.3609, 0.6391], ["O", 0.0029, 0.5079, 0.9652], ["Hf", 0.8175, 0.3359, 0.9389], ["Hf", 0.6665, 0.1461, 0.6804], ["Hf", 0.0889, 0.4083, 0.7756], ["O", 0.8322, 0.6371, 0.6469], ["O", 0.0035, 0.031, 0.6426], ["O", 0.0845, 0.9893, 0.6917], ["O", 0.5249, 0.4901, 0.6453], ["N", 0.1916, 0.3377, 0.9588], ["O", 0.8433, 0.1993, 0.9637], ["Si", 0.2272, 0.223, 0.9371], ["Si", 0.1329, 0.1148, 0.6672], ["Hf", 0.0087, 0.6606, 0.6743], ["N", 0.9012, 0.7729, 0.8562], ["O", 0.687, 0.3595, 0.9645], ["O", 0.0015, 0.0113, 0.9668], ["Si", 0.9705, 0.1429, 0.8211], ["O", 0.1365, 0.5654, 0.6901], ["Hf", 0.992, 0.8575, 0.9408], ["N", 0.3254, 0.3493, 0.9094], ["O", 0.0204, 0.0949, 0.8503], ["O", 0.5603, 0.5098, 0.7862], ["O", 0.8499, 0.6869, 0.964], ["O", 0.4453, 0.0462, 0.7557], ["N", 0.6682, 0.7295, 0.827], ["O", 0.6014, 0.2667, 0.701], ["O", 0.3808, 0.1347, 0.8043], ["Si", 0.2214, 0.6874, 0.8229], ["O", 0.6581, 0.8286, 0.6414], ["O", 0.8342, 0.6195, 0.8023], ["O", 0.558, 0.531, 0.7089], ["Si", 0.648, 0.8864, 0.8218], ["O", 0.7071, 0.5154, 0.8823], ["O", 0.3107, 0.7549, 0.7327], ["O", 0.824, 0.8488, 0.9116], ["O", 0.6513, 0.3044, 0.6451], ["O", 0.3545, 0.6608, 0.8335], ["Si", 0.2993, 0.3884, 0.8749], ["O", 0.2575, 0.6115, 0.9085], ["Hf", 0.5019, 0.8983, 0.7493], ["Si", 0.3631, 0.0322, 0.8324], ["Si", 0.689, 0.8599, 0.9289], ["Hf", 0.035, 0.3502, 0.6709], ["O", 0.8416, 0.1865, 0.6456], ["O", 0.1548, 0.6029, 0.7924], ["O", 0.4509, 0.56, 0.8688], ["O", 0.3301, 0.3369, 0.8429], ["Si", 0.5092, 0.8029, 0.6564], ["Si", 0.0277, 0.4143, 0.8533], ["O", 0.2348, 0.4727, 0.7355], ["O", 0.0524, 0.1536, 0.7884], ["O", 0.0062, 0.7555, 0.7126], ["O", 0.4183, 0.914, 0.9057], ["Hf", 0.6809, 0.6883, 0.8773], ["O", 0.284, 0.1582, 0.6476], ["O", 0.5115, 0.0203, 0.9602], ["O", 0.7851, 0.7988, 0.7013], ["O", 0.0184, 0.3203, 0.8213], ["O", 0.1521, 0.8278, 0.9637], ["O", 0.9418, 0.9494, 0.7435], ["O", 0.1447, 0.387, 0.8717], ["O", 0.6861, 0.8443, 0.9642], ["Hf", 0.3657, 0.5303, 0.9371], ["O", 0.5204, 0.9676, 0.648], ["O", 0.6292, 0.2045, 0.9121], ["O", 0.1822, 0.0083, 0.7654], ["O", 0.5543, 0.7136, 0.7429], ["O", 0.146, 0.8097, 0.6455], ["Hf", 0.0689, 0.9693, 0.8758], ["O", 0.5088, 0.5279, 0.9642], ["Si", 0.0337, 0.0016, 0.7739], ["Hf", 0.1383, 0.6655, 0.9342], ["Hf", 0.6523, 0.2991, 0.8651], ["O", 0.9557, 0.5072, 0.9138], ["O", 0.3566, 0.6849, 0.642], ["Hf", 0.9399, 0.6102, 0.8762], ["O", 0.5162, 0.1018, 0.8494], ["O", 0.6343, 0.3834, 0.8262], ["O", 0.3851, 0.2674, 0.752], ["O", 0.6117, 0.0045, 0.7127], ["O", 0.514, 0.7446, 0.6886], ["O", 0.5557, 0.8758, 0.7923], ["O", 0.0346, 0.5272, 0.7423], ["Hf", 0.424, 0.4665, 0.7503], ["Si", 0.9562, 0.8746, 0.7131], ["N", 0.0932, 0.5992, 0.8494], ["Si", 0.1899, 0.5945, 0.7248], ["Si", 0.6864, 0.4678, 0.7953], ["O", 0.8905, 0.2745, 0.7618], ["O", 0.1228, 0.237, 0.6865]]}, "structure_after_r2scan": {"lattice_angstrom": [[9.228, 5.328, 0.0], [-9.228, 5.328, 0.0], [0.0, 0.0, 45.061]], "sites_fractional": [["Si", 0.9969, 0.4943, 0.6073], ["Si", 0.1622, 0.8263, 0.61], ["Si", 0.9986, 0.0016, 0.6073], ["Si", 0.1674, 0.3359, 0.605], ["Si", 0.333, 0.6626, 0.6061], ["Si", 0.322, 0.1624, 0.6112], ["Si", 0.5031, 0.4951, 0.61], ["Si", 0.6683, 0.8294, 0.6056], ["Si", 0.5007, 0.9917, 0.609], ["Si", 0.661, 0.3233, 0.6087], ["Si", 0.8315, 0.6589, 0.6103], ["Si", 0.835, 0.1664, 0.6089], ["C", 0.1648, 0.6628, 0.5943], ["C", 0.3324, 0.9969, 0.598], ["C", 0.1652, 0.1655, 0.5932], ["C", 0.339, 0.4998, 0.5936], ["C", 0.4998, 0.8305, 0.5928], ["C", 0.4943, 0.3249, 0.5957], ["C", 0.6683, 0.6621, 0.5947], ["C", 0.8322, 0.9992, 0.594], ["C", 0.6645, 0.1597, 0.5952], ["C", 0.8286, 0.4932, 0.5947], ["C", 0.9975, 0.8302, 0.5958], ["C", 0.9968, 0.3302, 0.5928], ["Si", 0.166, 0.6659, 0.5524], ["Si", 0.3335, 0.9999, 0.5536], ["Si", 0.1671, 0.1665, 0.552], ["Si", 0.3353, 0.5003, 0.5521], ["Si", 0.4999, 0.8333, 0.5516], ["Si", 0.4981, 0.3314, 0.5532], ["Si", 0.6672, 0.6652, 0.5526], ["Si", 0.8334, 0.0005, 0.5521], ["Si", 0.6661, 0.1651, 0.5526], ["Si", 0.832, 0.4988, 0.5527], ["Si", 0.999, 0.8322, 0.5531], ["Si", 0.9986, 0.3325, 0.5517], ["C", 0.1667, 0.5, 0.5384], ["C", 0.3333, 0.8333, 0.5384], ["C", 0.1667, 1.0, 0.5384], ["C", 0.3333, 0.3333, 0.5384], ["C", 0.5, 0.6667, 0.5384], ["C", 0.5, 0.1667, 0.5384], ["C", 0.6667, 0.5, 0.5384], ["C", 0.8333, 0.8333, 0.5384], ["C", 0.6667, 1.0, 0.5384], ["C", 0.8333, 0.3333, 0.5384], ["C", 0.0, 0.6667, 0.5384], ["C", 0.0, 0.1667, 0.5384], ["Si", 0.1667, 0.5, 0.4964], ["Si", 0.3333, 0.8333, 0.4964], ["Si", 0.1667, 1.0, 0.4964], ["Si", 0.3333, 0.3333, 0.4964], ["Si", 0.5, 0.6667, 0.4964], ["Si", 0.5, 0.1667, 0.4964], ["Si", 0.6667, 0.5, 0.4964], ["Si", 0.8333, 0.8333, 0.4964], ["Si", 0.6667, 1.0, 0.4964], ["Si", 0.8333, 0.3333, 0.4964], ["Si", 0.0, 0.6667, 0.4964], ["Si", 0.0, 0.1667, 0.4964], ["C", 0.1667, 0.6667, 0.4824], ["C", 0.3333, 0.0, 0.4824], ["C", 0.1667, 0.1667, 0.4824], ["C", 0.3333, 0.5, 0.4824], ["C", 0.5, 0.8333, 0.4824], ["C", 0.5, 0.3333, 0.4824], ["C", 0.6667, 0.6667, 0.4824], ["C", 0.8333, 0.0, 0.4824], ["C", 0.6667, 0.1667, 0.4824], ["C", 0.8333, 0.5, 0.4824], ["C", 0.0, 0.8333, 0.4824], ["C", 0.0, 0.3333, 0.4824], ["Si", 0.1667, 0.6667, 0.4405], ["Si", 0.3333, 0.0, 0.4405], ["Si", 0.1667, 0.1667, 0.4405], ["Si", 0.3333, 0.5, 0.4405], ["Si", 0.5, 0.8333, 0.4405], ["Si", 0.5, 0.3333, 0.4405], ["Si", 0.6667, 0.6667, 0.4405], ["Si", 0.8333, 0.0, 0.4405], ["Si", 0.6667, 0.1667, 0.4405], ["Si", 0.8333, 0.5, 0.4405], ["Si", 0.0, 0.8333, 0.4405], ["Si", 0.0, 0.3333, 0.4405], ["C", 1.0, 0.5, 0.4267], ["C", 0.1667, 0.8333, 0.4267], ["C", 0.0, 0.0, 0.4267], ["C", 0.1667, 0.3333, 0.4267], ["C", 0.3333, 0.6667, 0.4267], ["C", 0.3333, 0.1667, 0.4267], ["C", 0.5, 0.5, 0.4267], ["C", 0.6667, 0.8333, 0.4267], ["C", 0.5, 1.0, 0.4267], ["C", 0.6667, 0.3333, 0.4267], ["C", 0.8333, 0.6667, 0.4267], ["C", 0.8333, 0.1667, 0.4267], ["Si", 1.0, 0.5, 0.3847], ["Si", 0.1667, 0.8333, 0.3847], ["Si", 0.0, 0.0, 0.3847], ["Si", 0.1667, 0.3333, 0.3847], ["Si", 0.3333, 0.6667, 0.3847], ["Si", 0.3333, 0.1667, 0.3847], ["Si", 0.5, 0.5, 0.3847], ["Si", 0.6667, 0.8333, 0.3847], ["Si", 0.5, 1.0, 0.3847], ["Si", 0.6667, 0.3333, 0.3847], ["Si", 0.8333, 0.6667, 0.3847], ["Si", 0.8333, 0.1667, 0.3847], ["C", 0.1667, 0.6667, 0.3707], ["C", 0.3333, 0.0, 0.3707], ["C", 0.1667, 0.1667, 0.3707], ["C", 0.3333, 0.5, 0.3707], ["C", 0.5, 0.8333, 0.3707], ["C", 0.5, 0.3333, 0.3707], ["C", 0.6667, 0.6667, 0.3707], ["C", 0.8333, 0.0, 0.3707], ["C", 0.6667, 0.1667, 0.3707], ["C", 0.8333, 0.5, 0.3707], ["C", 0.0, 0.8333, 0.3707], ["C", 0.0, 0.3333, 0.3707], ["H", 0.1667, 0.6667, 0.3469], ["H", 0.3333, 0.0, 0.3469], ["H", 0.1667, 0.1667, 0.3469], ["H", 0.3333, 0.5, 0.3469], ["H", 0.5, 0.8333, 0.3469], ["H", 0.5, 0.3333, 0.3469], ["H", 0.6667, 0.6667, 0.3469], ["H", 0.8333, 0.0, 0.3469], ["H", 0.6667, 0.1667, 0.3469], ["H", 0.8333, 0.5, 0.3469], ["H", 0.0, 0.8333, 0.3469], ["H", 0.0, 0.3333, 0.3469], ["Si", 0.0008, 0.5021, 0.0019], ["Si", 0.1653, 0.8346, 0.0007], ["Si", 0.0007, 0.0049, 0.0024], ["Si", 0.1699, 0.3334, 0.9976], ["Si", 0.3302, 0.6673, 0.0003], ["Si", 0.3302, 0.1694, 0.9977], ["Si", 0.503, 0.5067, 0.0002], ["Si", 0.6704, 0.8364, 0.0002], ["Si", 0.5034, 0.0058, 0.9971], ["Si", 0.6684, 0.3392, 0.0006], ["Si", 0.835, 0.67, 0.0005], ["Si", 0.8361, 0.1732, 0.0], ["C", 0.1668, 0.6698, 0.0146], ["C", 0.3355, 0.0036, 0.0115], ["C", 0.1688, 0.17, 0.0143], ["C", 0.3334, 0.5024, 0.0137], ["C", 0.5008, 0.8368, 0.0118], ["C", 0.4987, 0.3353, 0.0126], ["C", 0.6693, 0.6706, 0.0144], ["C", 0.8327, 0.0046, 0.0142], ["C", 0.6665, 0.1694, 0.0133], ["C", 0.8345, 0.5035, 0.0147], ["C", 0.0012, 0.8364, 0.0149], ["C", 0.0042, 0.3362, 0.0137], ["Si", 0.1666, 0.667, 0.0562], ["Si", 0.334, 0.0011, 0.0549], ["Si", 0.1677, 0.1679, 0.0558], ["Si", 0.3327, 0.4998, 0.0555], ["Si", 0.5001, 0.8342, 0.0551], ["Si", 0.4991, 0.3332, 0.0552], ["Si", 0.6672, 0.6673, 0.056], ["Si", 0.8329, 0.0009, 0.056], ["Si", 0.6662, 0.1666, 0.0554], ["Si", 0.8334, 0.5006, 0.0562], ["Si", 0.0002, 0.8335, 0.0563], ["Si", 0.0013, 0.3335, 0.0556], ["C", 0.1667, 0.5, 0.0697], ["C", 0.3333, 0.8333, 0.0697], ["C", 0.1667, 1.0, 0.0697], ["C", 0.3333, 0.3333, 0.0697], ["C", 0.5, 0.6667, 0.0697], ["C", 0.5, 0.1667, 0.0697], ["C", 0.6667, 0.5, 0.0697], ["C", 0.8333, 0.8333, 0.0697], ["C", 0.6667, 1.0, 0.0697], ["C", 0.8333, 0.3333, 0.0697], ["C", 0.0, 0.6667, 0.0697], ["C", 0.0, 0.1667, 0.0697], ["Si", 0.1667, 0.5, 0.1118], ["Si", 0.3333, 0.8333, 0.1118], ["Si", 0.1667, 1.0, 0.1118], ["Si", 0.3333, 0.3333, 0.1118], ["Si", 0.5, 0.6667, 0.1118], ["Si", 0.5, 0.1667, 0.1118], ["Si", 0.6667, 0.5, 0.1118], ["Si", 0.8333, 0.8333, 0.1118], ["Si", 0.6667, 1.0, 0.1118], ["Si", 0.8333, 0.3333, 0.1118], ["Si", 0.0, 0.6667, 0.1118], ["Si", 0.0, 0.1667, 0.1118], ["C", 0.1667, 0.6667, 0.1258], ["C", 0.3333, 0.0, 0.1258], ["C", 0.1667, 0.1667, 0.1258], ["C", 0.3333, 0.5, 0.1258], ["C", 0.5, 0.8333, 0.1258], ["C", 0.5, 0.3333, 0.1258], ["C", 0.6667, 0.6667, 0.1258], ["C", 0.8333, 0.0, 0.1258], ["C", 0.6667, 0.1667, 0.1258], ["C", 0.8333, 0.5, 0.1258], ["C", 0.0, 0.8333, 0.1258], ["C", 0.0, 0.3333, 0.1258], ["Si", 0.1667, 0.6667, 0.1676], ["Si", 0.3333, 0.0, 0.1676], ["Si", 0.1667, 0.1667, 0.1676], ["Si", 0.3333, 0.5, 0.1676], ["Si", 0.5, 0.8333, 0.1676], ["Si", 0.5, 0.3333, 0.1676], ["Si", 0.6667, 0.6667, 0.1676], ["Si", 0.8333, 0.0, 0.1676], ["Si", 0.6667, 0.1667, 0.1676], ["Si", 0.8333, 0.5, 0.1676], ["Si", 0.0, 0.8333, 0.1676], ["Si", 0.0, 0.3333, 0.1676], ["C", 1.0, 0.5, 0.1815], ["C", 0.1667, 0.8333, 0.1815], ["C", 0.0, 0.0, 0.1815], ["C", 0.1667, 0.3333, 0.1815], ["C", 0.3333, 0.6667, 0.1815], ["C", 0.3333, 0.1667, 0.1815], ["C", 0.5, 0.5, 0.1815], ["C", 0.6667, 0.8333, 0.1815], ["C", 0.5, 1.0, 0.1815], ["C", 0.6667, 0.3333, 0.1815], ["C", 0.8333, 0.6667, 0.1815], ["C", 0.8333, 0.1667, 0.1815], ["Si", 1.0, 0.5, 0.2235], ["Si", 0.1667, 0.8333, 0.2235], ["Si", 0.0, 0.0, 0.2235], ["Si", 0.1667, 0.3333, 0.2235], ["Si", 0.3333, 0.6667, 0.2235], ["Si", 0.3333, 0.1667, 0.2235], ["Si", 0.5, 0.5, 0.2235], ["Si", 0.6667, 0.8333, 0.2235], ["Si", 0.5, 1.0, 0.2235], ["Si", 0.6667, 0.3333, 0.2235], ["Si", 0.8333, 0.6667, 0.2235], ["Si", 0.8333, 0.1667, 0.2235], ["C", 0.1667, 0.6667, 0.2375], ["C", 0.3333, 0.0, 0.2375], ["C", 0.1667, 0.1667, 0.2375], ["C", 0.3333, 0.5, 0.2375], ["C", 0.5, 0.8333, 0.2375], ["C", 0.5, 0.3333, 0.2375], ["C", 0.6667, 0.6667, 0.2375], ["C", 0.8333, 0.0, 0.2375], ["C", 0.6667, 0.1667, 0.2375], ["C", 0.8333, 0.5, 0.2375], ["C", 0.0, 0.8333, 0.2375], ["C", 0.0, 0.3333, 0.2375], ["H", 0.1667, 0.6667, 0.2613], ["H", 0.3333, 0.0, 0.2613], ["H", 0.1667, 0.1667, 0.2613], ["H", 0.3333, 0.5, 0.2613], ["H", 0.5, 0.8333, 0.2613], ["H", 0.5, 0.3333, 0.2613], ["H", 0.6667, 0.6667, 0.2613], ["H", 0.8333, 0.0, 0.2613], ["H", 0.6667, 0.1667, 0.2613], ["H", 0.8333, 0.5, 0.2613], ["H", 0.0, 0.8333, 0.2613], ["H", 0.0, 0.3333, 0.2613], ["O", 0.6896, 0.0014, 0.92], ["O", 0.8303, 0.4994, 0.6964], ["O", 0.9487, 0.8773, 0.8002], ["Si", 0.8406, 0.7434, 0.8209], ["Hf", 0.4169, 0.7451, 0.8804], ["Si", 0.5521, 0.0292, 0.9244], ["N", 0.8513, 0.3581, 0.862], ["O", 0.705, 0.3771, 0.7692], ["Si", 0.6119, 0.7015, 0.7099], ["O", 0.9936, 0.4894, 0.6438], ["O", 0.3038, 0.8513, 0.8231], ["O", 0.2441, 0.0102, 0.8558], ["Hf", 0.8192, 0.3644, 0.7352], ["Hf", 0.4413, 0.5038, 0.8216], ["N", 0.0623, 0.7746, 0.9055], ["O", 0.3076, 0.6559, 0.9637], ["O", 0.3015, 0.4359, 0.7873], ["Si", 0.3536, 0.1077, 0.7682], ["O", 0.5907, 0.8715, 0.8556], ["O", 0.3138, 0.1659, 0.9609], ["O", 0.7984, 0.0265, 0.8175], ["O", 0.1195, 0.0649, 0.917], ["O", 0.8596, 0.2634, 0.6999], ["N", 0.5477, 0.7111, 0.911], ["Hf", 0.6441, 0.4437, 0.6758], ["O", 0.1674, 0.358, 0.6398], ["O", 0.9982, 0.5023, 0.9652], ["Hf", 0.8179, 0.3321, 0.9393], ["Hf", 0.6665, 0.1433, 0.6804], ["Hf", 0.0895, 0.398, 0.7755], ["O", 0.8318, 0.6342, 0.6472], ["O", 0.0015, 0.0275, 0.6429], ["O", 0.0826, 0.9849, 0.692], ["O", 0.5252, 0.4888, 0.6456], ["N", 0.1898, 0.3314, 0.9593], ["O", 0.8405, 0.1947, 0.9638], ["Si", 0.2226, 0.2147, 0.9377], ["Si", 0.1315, 0.1099, 0.6673], ["Hf", 0.0088, 0.6565, 0.6742], ["N", 0.9013, 0.7654, 0.8567], ["O", 0.6854, 0.3535, 0.9644], ["O", 0.0023, 0.0073, 0.9666], ["Si", 0.9692, 0.1316, 0.8213], ["O", 0.134, 0.5598, 0.6908], ["Hf", 0.9892, 0.8512, 0.9409], ["N", 0.3203, 0.3399, 0.91], ["O", 0.0201, 0.0847, 0.8506], ["O", 0.567, 0.5109, 0.7835], ["O", 0.8472, 0.6828, 0.9643], ["O", 0.4449, 0.0365, 0.7561], ["N", 0.6689, 0.7191, 0.8272], ["O", 0.6031, 0.2638, 0.7016], ["O", 0.374, 0.1205, 0.804], ["Si", 0.2265, 0.6748, 0.823], ["O", 0.6564, 0.826, 0.6419], ["O", 0.8336, 0.6031, 0.8047], ["O", 0.5557, 0.5243, 0.7089], ["Si", 0.6463, 0.8726, 0.8215], ["O", 0.7073, 0.509, 0.8837], ["O", 0.3083, 0.7474, 0.7337], ["O", 0.8216, 0.8419, 0.9118], ["O", 0.6504, 0.3011, 0.6453], ["O", 0.3555, 0.6408, 0.8328], ["Si", 0.2916, 0.3772, 0.8755], ["O", 0.2572, 0.6042, 0.9087], ["Hf", 0.5027, 0.89, 0.749], ["Si", 0.3636, 0.0217, 0.8322], ["Si", 0.6862, 0.8524, 0.9287], ["Hf", 0.0329, 0.3447, 0.671], ["O", 0.8415, 0.1839, 0.6457], ["O", 0.1558, 0.5918, 0.7926], ["O", 0.4491, 0.5456, 0.8691], ["O", 0.315, 0.3186, 0.8439], ["Si", 0.5076, 0.8006, 0.6566], ["Si", 0.0243, 0.4051, 0.8529], ["O", 0.233, 0.4668, 0.7359], ["O", 0.0503, 0.1406, 0.7888], ["O", 0.0048, 0.75, 0.7129], ["O", 0.4189, 0.906, 0.9052], ["Hf", 0.6788, 0.6801, 0.8773], ["O", 0.2828, 0.154, 0.6479], ["O", 0.511, 0.016, 0.9599], ["O", 0.7822, 0.7916, 0.7013], ["O", 0.0158, 0.3088, 0.8216], ["O", 0.149, 0.8203, 0.9637], ["O", 0.9373, 0.9401, 0.7436], ["O", 0.1358, 0.3755, 0.8729], ["O", 0.6838, 0.8395, 0.964], ["Hf", 0.3636, 0.5233, 0.9374], ["O", 0.5188, 0.965, 0.6482], ["O", 0.6285, 0.1988, 0.9115], ["O", 0.1802, 0.9982, 0.7644], ["O", 0.5524, 0.7076, 0.7427], ["O", 0.1456, 0.8077, 0.6458], ["Hf", 0.0703, 0.9609, 0.876], ["O", 0.5076, 0.5252, 0.9644], ["Si", 0.0317, 0.9899, 0.7737], ["Hf", 0.1366, 0.6581, 0.934], ["Hf", 0.6471, 0.2959, 0.8659], ["O", 0.9583, 0.4967, 0.9128], ["O", 0.3554, 0.6822, 0.6423], ["Hf", 0.9408, 0.6033, 0.8757], ["O", 0.5187, 0.1022, 0.8486], ["O", 0.6047, 0.3905, 0.828], ["O", 0.3857, 0.259, 0.7522], ["O", 0.6119, 0.0009, 0.7126], ["O", 0.5115, 0.7403, 0.6888], ["O", 0.5562, 0.866, 0.7919], ["O", 0.0315, 0.5199, 0.7431], ["Hf", 0.4217, 0.4575, 0.7498], ["Si", 0.9538, 0.8682, 0.7129], ["N", 0.0989, 0.5915, 0.8499], ["Si", 0.1863, 0.5879, 0.7255], ["Si", 0.6808, 0.4593, 0.7961], ["O", 0.8914, 0.2654, 0.7614], ["O", 0.1209, 0.2318, 0.6869]]}, "definitions": "The barrier for holes is the channel's valence edge less the insulator's, and that for electrons is the insulator's conduction edge less the channel's. By our own rule, the glass's valence edge passes over one filled level for every 20 anions, which in oxides usually puts it 0.2 to 0.7 eV under the highest, and with nitrogen can put it further. Its conduction edge passes over up to as many empty levels that are spread over fewer than ten atoms.", "run_times": ["r²SCAN and HSE06 on the channel's crystal (8 atoms): 8 s on 16 vCPUs (Intel Xeon).", "melt, quench and vibrations of the glass with PET-MAD, 6 runs (110 atoms): 925 to 1,493 s each on 4 vCPUs (Intel Xeon).", "r²SCAN relaxation of the glass in the DFT code, 6 runs (110 atoms): 160 to 501 s each on 16 vCPUs (AMD EPYC).", "levels of the glass in the DFT code, once with HSE06 and twice with dielectric-dependent PBE0, 6 runs (110 atoms): 530 to 707 s each on 16 vCPUs (AMD EPYC, Intel Xeon).", "melt and quench of the insulator on the channel with PET-MAD, 10 runs (284 atoms): 623 to 2,651 s each on 16 vCPUs (AMD EPYC, Intel Xeon).", "r²SCAN relaxation of the stack in the DFT code, 10 runs (380 atoms): 234 to 429 s each on 16 vCPUs (AMD EPYC, Intel Xeon)."]}